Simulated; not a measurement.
{"formula": "Mg2FeTeO6", "space_group": "P1", "property": "infrared spectrum", "method": {"name": "r²SCAN+U (U = 2.5 eV on Fe), from the harmonic vibrations at Γ and the Born charges, with those charges from Berry phases, and with the electronic permittivity in HSE06", "program": "dft", "known_error": "In our tests of r²SCAN on 200 measured infrared and Raman lines of 41 crystals, half of the frequencies were within 1.6% and nine in ten within 7%, soft ones worst, but no intensity was compared with a measurement; none of those tests was on a magnet."}, "notes": ["By symmetry, the optical modes are 27A, seen in both Raman and infrared spectra.", "Only a few kinds of bond are examined in naming a mode's motion, so it may also stretch others.", "The lines are at their harmonic, transverse frequencies. Stability away from Γ wasn't calculated. Intensities are areas, averaged over directions and for a mole of the formula as it's written. A relative one has the largest as 100. Only the main shares of the kinetic energy are given.", "The values leave out spin–orbit coupling.", "The remaining notes are on the crystal's structure and ground state.", "In our tests on oxides, the gap in r²SCAN with a U missed measured ones by 0.5 eV on average, and was about as often too wide as too narrow.", "r²SCAN+U can choose the wrong magnetic order, or give one to a crystal that really has none."], "caution": "Some of these results are doubtful; see the notes after them.", "structure": {"cell": {"a": 5.156, "b": 5.18, "c": 5.507, "alpha": 117.1, "beta": 91.07, "gamma": 119.43}, "sites": [["Mg", "1a", 0, 0, 0], ["Mg", "1a", 0.4911, 0.9807, 0.4755], ["Fe", "1a", 0.2818, 0.5599, 0.8455], ["Te", "1a", 0.7951, 0.5859, 0.3857], ["O", "1a", 0.0569, 0.4746, 0.1795], ["O", "1a", 0.1736, 0.0466, 0.6515], ["O", "1a", 0.4223, 0.1193, 0.1815], ["O", "1a", 0.5995, 0.7678, 0.6544], ["O", "1a", 0.6901, 0.7505, 0.1725], ["O", "1a", 0.8855, 0.472, 0.6578]], "relaxed_in": "r²SCAN+U (U = 2.5 eV on Fe)", "starting_structure": "a calculated one from the Alexandria database"}, "values": {"infrared_active_lines": 27, "strongest_line_cm-1": 505, "its_intensity_km_per_mol": 760, "total_intensity_km_per_mol": 6303, "highest_polar_longitudinal_frequency_cm-1": 752, "lines": [{"frequency_cm-1": 159, "symmetry": "A", "relative_intensity": 23, "raman_active": true, "kinetic_energy": "Fe 64%"}, {"frequency_cm-1": 216, "symmetry": "A", "relative_intensity": 16, "raman_active": true, "kinetic_energy": "Fe 74%"}, {"frequency_cm-1": 221, "symmetry": "A", "relative_intensity": 15, "raman_active": true, "kinetic_energy": "Fe 72%"}, {"frequency_cm-1": 247, "symmetry": "A", "relative_intensity": 15, "raman_active": true, "kinetic_energy": "O 48%, Mg 41%"}, {"frequency_cm-1": 258, "symmetry": "A", "relative_intensity": 8, "raman_active": true, "kinetic_energy": "Mg 46%, O 39%"}, {"frequency_cm-1": 270, "symmetry": "A", "relative_intensity": 2, "raman_active": true, "kinetic_energy": "O 61%, Mg 31%"}, {"frequency_cm-1": 291, "symmetry": "A", "relative_intensity": 20, "raman_active": true, "kinetic_energy": "O 69%, Mg 27%"}, {"frequency_cm-1": 296, "symmetry": "A", "relative_intensity": 17, "raman_active": true, "kinetic_energy": "O 57%, Mg 36%"}, {"frequency_cm-1": 303, "symmetry": "A", "relative_intensity": 47, "raman_active": true, "kinetic_energy": "Mg 57%, O 37%"}, {"frequency_cm-1": 317, "symmetry": "A", "relative_intensity": 10, "raman_active": true, "kinetic_energy": "Mg 47%, O 43%"}, {"frequency_cm-1": 326, "symmetry": "A", "relative_intensity": 17, "raman_active": true, "kinetic_energy": "O 55%, Mg 35%"}, {"frequency_cm-1": 381, "symmetry": "A", "relative_intensity": 23, "raman_active": true, "kinetic_energy": "Mg 43%, O 41%"}, {"frequency_cm-1": 395, "symmetry": "A", "relative_intensity": 12, "raman_active": true, "kinetic_energy": "Mg 48%, O 34%"}, {"frequency_cm-1": 400, "symmetry": "A", "relative_intensity": 3, "raman_active": true, "kinetic_energy": "O 48%, Mg 36%"}, {"frequency_cm-1": 406, "symmetry": "A", "relative_intensity": 0, "raman_active": true, "kinetic_energy": "O 92%"}, {"frequency_cm-1": 430, "symmetry": "A", "relative_intensity": 44, "raman_active": true, "kinetic_energy": "O 77%, Mg 15%"}, {"frequency_cm-1": 438, "symmetry": "A", "relative_intensity": 88, "raman_active": true, "kinetic_energy": "O 72%, Mg 20%"}, {"frequency_cm-1": 445, "symmetry": "A", "relative_intensity": 82, "raman_active": true, "kinetic_energy": "O 71%, Mg 24%"}, {"frequency_cm-1": 505, "symmetry": "A", "relative_intensity": 100, "raman_active": true, "kinetic_energy": "O 83%"}, {"frequency_cm-1": 513, "symmetry": "A", "relative_intensity": 84, "raman_active": true, "kinetic_energy": "O 86%"}, {"frequency_cm-1": 525, "symmetry": "A", "relative_intensity": 50, "raman_active": true, "kinetic_energy": "O 88%"}, {"frequency_cm-1": 579, "symmetry": "A", "relative_intensity": 7, "raman_active": true, "kinetic_energy": "O 99%", "motion": "stretches Te–O"}, {"frequency_cm-1": 588, "symmetry": "A", "relative_intensity": 5, "raman_active": true, "kinetic_energy": "O 99%", "motion": "stretches Te–O"}, {"frequency_cm-1": 631, "symmetry": "A", "relative_intensity": 62, "raman_active": true, "kinetic_energy": "O 94%", "motion": "stretches Te–O"}, {"frequency_cm-1": 651, "symmetry": "A", "relative_intensity": 39, "raman_active": true, "kinetic_energy": "O 94%", "motion": "stretches Te–O"}, {"frequency_cm-1": 658, "symmetry": "A", "relative_intensity": 37, "raman_active": true, "kinetic_energy": "O 94%", "motion": "stretches Te–O"}, {"frequency_cm-1": 691, "symmetry": "A", "relative_intensity": 4, "raman_active": true, "kinetic_energy": "O 99%", "motion": "stretches Te–O"}]}, "ground_state": {"method": "r²SCAN+U", "program": "dft", "energy_above_hull_meV_per_atom": 61, "magnetic_order": "antiferromagnetic"}, "notes_on_the_results": {"notes": ["The field's k-mesh was a little too coarse. So HSE06's response is corrected by half of the change that PBEsol+U shows from that mesh to a converged one, since HSE06's electronic permittivity changed by about that share in our tests. Uncorrected, the mean electronic permittivity is 3.59. In our tests HSE06's electronic permittivity was 5% below the measured one in MnO, and 7 to 25% below PBEsol+U's in four oxides.", "The second strongest line, at 438 cm⁻¹, is 88% as strong as the strongest, so a small error could make them change places.", "The Born charges, as means over directions and each element's atoms, are 2.10 for Mg, 2.46 for Fe, 4.92 for Te and −1.93 for O. A line's dipole needn't follow from the mean Born charges, since their principal values run from −2.79 to −1.39 for O."]}, "run_times": {"this_property": ["r²SCAN+U finite-difference Γ-point phonons with their ground state (20 atoms, 72 k-points, spin-polarised): 30 min on 16 vCPUs (AMD EPYC).", "r²SCAN+U single point with Berry-phase polarisation, 61 runs (20 atoms, 144 k-points, spin-polarised): 26 s to 1.9 min each on 16 vCPUs, summing to 61 min.", "HSE06 single point (20 atoms, 24 k-points, spin-polarised): 6.6 min on 16 vCPUs (AMD EPYC).", "HSE06 DFPT permittivity and Born charges with their ground state (20 atoms, 24 k-points, spin-polarised): 36 min on 32 vCPUs (Intel Xeon).", "PBEsol+U single point, 4 runs (20 atoms, spin-polarised): from 9 s (24 k-points, light settings) to 32 s (48 k-points) on 4 vCPUs, summing to 85 s.", "PBEsol+U single point (20 atoms, 192 k-points, spin-polarised): 30 s on 16 vCPUs (Intel Xeon).", "PBEsol+U search for the lowest filling of the orbitals, 2 runs (20 atoms, 12 k-points, spin-polarised, light settings): 8 to 9 s each on 4 vCPUs (AMD EPYC).", "PBEsol+U single point with band energies, 2 runs (20 atoms, 192 k-points, spin-polarised): 19 s (bands at 22 k-points) and 36 s (bands at 132 k-points) on 16 vCPUs (AMD EPYC).", "PBEsol+U DFPT permittivity and Born charges with their ground state, 2 runs (20 atoms, spin-polarised): 3.5 min (24 k-points) and 4.2 min (108 k-points, 144-point k-mesh for the field's response in a reduced basis) on 16 vCPUs.", "Together these used 48 vCPU-hours."]}}